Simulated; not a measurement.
{"conductor": "NiAl (CsCl type)", "boundary": "Σ3 (112)[1-10] symmetric tilt boundary", "disorientation_deg": 60.0, "guest": "Mg in place of Ni", "series": ["The resistance that guests add to the Σ3 (112)[1-10] symmetric tilt boundary of NiAl (CsCl type)", "The resistance that Mg adds to conductors' grain boundaries"], "method": "Landauer transmission at zero bias between two semi-infinite perfect crystals, from plane-wave PAW DFT in our DFT code, in r²SCAN, PBEsol and LAK (the meta-GGA of Lebeda, Aschebrock and Kümmel), all on one structure. The junction's potential comes from a slab of 86 atoms, with about 15 Å or more of each crystal, k-points that span 38 Å or more, a Gaussian smearing of 0.1 eV and no search for lower electronic states. Each crystal's potential comes from a bulk run of its own. The plane waves fade out smoothly around 480 eV in r²SCAN, 360 eV in PBEsol and 570 eV in LAK. The conductance per area, G, is averaged over the electrons' energies at 300 K, with the atoms at rest, and is summed over 1,496 inequivalent k-points in r²SCAN, which the program refined. With G₁ and G₂ the perfect crystals' ballistic conductances, the specific resistance is 1/G − (1/G₁ + 1/G₂)/2, a formula that takes the arriving electrons' directions to be randomised. 1 fΩ m² is 10⁻¹⁵ Ω m². Those sizes and methods are of the cell with 4.98 guests per nm². The clean boundary has the same cutoffs, in its own repeat.", "structure_found_by": "The clean boundary is flat, ordered and at 0 K. 1,011 trials on interatomic potentials, ranked by the learned potential PET-MAD, proposed its forms, at the crystal's own composition. r²SCAN relaxed the best in a periodic bicrystal, whose boundaries are about 13 Å apart, and this is the lowest that ended soundly, or the simplest that ties with it. It was then set between two perfect crystals at r²SCAN's lattice, which were held at the offset of that bicrystal's grains, and r²SCAN relaxed the 20 Å between them again, in a slab with about 7 Å or more of each. At 1.24 guests per nm², a learned potential proposed the guest's sites, r²SCAN relaxed 4 of them, and the lowest sound one was taken. Each denser cell starts from that site in a smaller repeat, with no new search, so it needn't be the lowest form at its coverage, and whether it would form wasn't calculated. Every cell was relaxed as a bicrystal with guests at one of its two boundaries, whose grains could part and slide, and then between perfect crystals as the clean one was. The guests are an ordered array, and not a random one. The dilute guest had no moment over 0.1 μB, so no cell has spin.", "tests": "On 15 ordered grain boundaries in 11 conductors, 25 Å of each crystal in the slab changed the resistance by at most 0.5%. Relaxing a region about 10 Å thicker around each of those boundaries changed its resistance by at most 2%. As a second code, SIESTA with TBtrans repeated 200 of our smaller ordered boundaries in PBEsol, on the same structures and by the same formula. Of those, 95 had a guest, and 183 were drawn at random. It gave no result on 2 more. Our DFT code's whole resistance differed from SIESTA's by a median 1.3%, and by at most 20%. In seven null tests, in which the guest was the host's own atom in a shaken supercell, the resistance came within 1.5% of the clean boundary's, and our margin for a real change is twice that. Without the refined run, what the guests add in the main method moved by a median 0.2% of the clean boundary's resistance, and by at most 3%, in 51 cells of 19 cases. A null test at copper's coherent twin was then 3.6% off, so without that run the margin is 7% at a boundary that reflects under a tenth.", "lab_check": "We found no usable measurement of what a known amount of an impurity adds to a boundary's resistance. On elemental metals' clean boundaries this method missed its lab check, as in earlier studies, since real polycrystals resisted up to several times as much.", "the_dilute_site": {"about": "In r²SCAN, PBEsol and RPBE, on r²SCAN's structures, scaled to each method's lattice, at a fixed length and at 0 K. A negative energy favours the boundary over the guest's lowest such site in the bulk. In 20 tests, twice the area moved such an energy by about 0.04 eV on average (3 to 6% of the mean size), and by 0.2 eV at most. The lab check above isn't of these energies.", "sort": "in place of Ni", "distance_from_the_boundary's_plane_A": 1.06, "segregation_energy_eV": {"r²SCAN": -0.47, "PBEsol": -0.47, "RPBE": -0.43}}, "by_coverage": [{"guests_per_nm2": 1.24, "guests'_spacing_along_their_rows_and_between_those_A": [9.5, 8.5], "doubts": ["Some of these results are doubtful; see the notes after them."], "results": {"r²SCAN": {"specific_resistance_fOhm_m2": 0.329, "conductance_per_fOhm_m2": 0.7791, "perfect_crystal's_ballistic_conductance_per_fOhm_m2": 1.05, "percent_of_channels_reflected": 25.6, "program's_estimate_of_the_k_sum's_error_in_the_conductance_percent": 0.5}, "PBEsol": {"specific_resistance_fOhm_m2": 0.315, "conductance_per_fOhm_m2": 0.7893, "perfect_crystal's_ballistic_conductance_per_fOhm_m2": 1.05, "percent_of_channels_reflected": 24.9, "program's_estimate_of_the_k_sum's_error_in_the_conductance_percent": 0.6}, "LAK": {"specific_resistance_fOhm_m2": 0.346, "conductance_per_fOhm_m2": 0.7676, "perfect_crystal's_ballistic_conductance_per_fOhm_m2": 1.05, "percent_of_channels_reflected": 26.6, "program's_estimate_of_the_k_sum's_error_in_the_conductance_percent": 0.7}}, "clean_boundary's_specific_resistance_fOhm_m2": {"r²SCAN": 0.291, "PBEsol": 0.281, "LAK": 0.306}, "added_resistance_fOhm_m2": {"r²SCAN": 0.038, "PBEsol": 0.035, "LAK": 0.04}, "added_as_percent_of_the_clean": {"r²SCAN": 13, "PBEsol": 12, "LAK": 13}, "agreement": "All 3 methods with a value have it raise the resistance, by 12% to 13%.", "in_r²SCAN": {"guest's_neighbours_within_1.25_times_its_shortest_bonds_A": {"Ni": [2.44, 2.73, 2.73, 2.91, 2.91, 2.95], "Al": [2.58, 2.65, 2.65, 2.66, 2.66, 2.67, 2.74]}, "widening_over_the_clean_boundary_A": 0.05, "grains'_slide_from_the_start_A": 0.06, "largest_change_in_a_distance_under_3.5_A_from_the_start_A": 0.04, "guest's_Bader_charge_e": "left out, as the program doubted its basins"}, "notes_on_the_results": {"doubts": ["In r²SCAN and PBEsol and LAK this cell or the clean one lacks the second, refined self-consistent run, so their difference is less sure."]}}, {"guests_per_nm2": 2.49, "guests'_spacing_along_their_rows_and_between_those_A": [6.4, 6.3], "doubts": ["Some of these results are doubtful; see the notes after them."], "results": {"r²SCAN": {"specific_resistance_fOhm_m2": 0.359, "conductance_per_fOhm_m2": 0.7613, "perfect_crystal's_ballistic_conductance_per_fOhm_m2": 1.05, "percent_of_channels_reflected": 27.3, "program's_estimate_of_the_k_sum's_error_in_the_conductance_percent": 0.6}, "PBEsol": {"specific_resistance_fOhm_m2": 0.342, "conductance_per_fOhm_m2": 0.7723, "perfect_crystal's_ballistic_conductance_per_fOhm_m2": 1.05, "percent_of_channels_reflected": 26.4, "program's_estimate_of_the_k_sum's_error_in_the_conductance_percent": 0.5}, "LAK": {"specific_resistance_fOhm_m2": 0.377, "conductance_per_fOhm_m2": 0.7496, "perfect_crystal's_ballistic_conductance_per_fOhm_m2": 1.05, "percent_of_channels_reflected": 28.3, "program's_estimate_of_the_k_sum's_error_in_the_conductance_percent": 0.6}}, "clean_boundary's_specific_resistance_fOhm_m2": {"r²SCAN": 0.291, "PBEsol": 0.281, "LAK": 0.306}, "added_resistance_fOhm_m2": {"r²SCAN": 0.068, "PBEsol": 0.062, "LAK": 0.071}, "added_as_percent_of_the_clean": {"r²SCAN": 23, "PBEsol": 22, "LAK": 23}, "agreement": "All 3 methods with a value have it raise the resistance, by 22% to 23%.", "in_r²SCAN": {"guest's_neighbours_within_1.25_times_its_shortest_bonds_A": {"Ni": [2.46, 2.71, 2.71, 2.89, 2.89, 3.0], "Al": [2.57, 2.66, 2.66, 2.66, 2.67, 2.67, 2.76]}, "widening_over_the_clean_boundary_A": 0.13, "grains'_slide_from_the_start_A": 0.19, "largest_change_in_a_distance_under_3.5_A_from_the_start_A": 0.19, "guest's_Bader_charge_e": 1.56}, "notes_on_the_results": {"doubts": ["In r²SCAN and PBEsol and LAK this cell or the clean one lacks the second, refined self-consistent run, so their difference is less sure."]}}, {"guests_per_nm2": 4.98, "guests'_spacing_along_their_rows_and_between_those_A": [4.0, 5.0], "doubts": ["Some of these results are doubtful; see the notes after them."], "results": {"r²SCAN": {"specific_resistance_fOhm_m2": 0.422, "conductance_per_fOhm_m2": 0.7264, "perfect_crystal's_ballistic_conductance_per_fOhm_m2": 1.05, "percent_of_channels_reflected": 30.6, "program's_estimate_of_the_k_sum's_error_in_the_conductance_percent": 0.5}, "PBEsol": {"specific_resistance_fOhm_m2": 0.394, "conductance_per_fOhm_m2": 0.7431, "perfect_crystal's_ballistic_conductance_per_fOhm_m2": 1.05, "percent_of_channels_reflected": 29.3, "program's_estimate_of_the_k_sum's_error_in_the_conductance_percent": 0.4}, "LAK": {"specific_resistance_fOhm_m2": 0.448, "conductance_per_fOhm_m2": 0.7118, "perfect_crystal's_ballistic_conductance_per_fOhm_m2": 1.04, "percent_of_channels_reflected": 31.9, "program's_estimate_of_the_k_sum's_error_in_the_conductance_percent": 0.5}}, "clean_boundary's_specific_resistance_fOhm_m2": {"r²SCAN": 0.291, "PBEsol": 0.281, "LAK": 0.306}, "added_resistance_fOhm_m2": {"r²SCAN": 0.131, "PBEsol": 0.114, "LAK": 0.142}, "added_as_percent_of_the_clean": {"r²SCAN": 45, "PBEsol": 40, "LAK": 46}, "agreement": "All 3 methods with a value have it raise the resistance, by 40% to 46%.", "in_r²SCAN": {"guest's_neighbours_within_1.25_times_its_shortest_bonds_A": {"Al": [2.5, 2.53, 2.7, 2.7, 2.74, 2.74, 2.82, 3.07], "Ni": [2.51, 2.6, 2.6, 2.87, 2.87]}, "widening_over_the_clean_boundary_A": 0.25, "grains'_slide_from_the_start_A": 0.56, "largest_change_in_a_distance_under_3.5_A_from_the_start_A": 0.34, "guest's_Bader_charge_e": 1.57}, "notes_on_the_results": {"doubts": ["From its start at the searched site the grains slid by 0.6 Å, and neighbours' distances changed by up to 0.3 Å. So the boundary has changed its form, and the added resistance includes that.", "In r²SCAN and PBEsol and LAK this cell or the clean one lacks the second, refined self-consistent run, so their difference is less sure."]}}], "the_boundary": {"about": "In r²SCAN, for the clean boundary in the periodic bicrystal. A bond joins unlike atoms within 3.1 Å. An atom is disturbed if its neighbours lie, as a root mean square, over a tenth of the shortest bond from their places in either grain.", "lattice_constants_A": [2.864, 2.864, 2.864], "energy_J_m2": 0.427, "excess_volume_A3_per_A2": 0.12, "repeat's_area_A2": 20.1, "the_boundary's_plane_is": "a mirror", "disturbed_atoms_per_nm2": 29.9, "net_bonds_missing_per_nm2": 10.0, "shortest_distances_A": {"bicrystal": {"Al–Al": 2.61, "Al–Ni": 2.43, "Ni–Ni": 2.52}, "bulk": {"Al–Al": 2.86, "Al–Ni": 2.48, "Ni–Ni": 2.86}}}, "structure_at_4.98_guests_per_nm2": {"guest's_place_among_the_atoms_between_counted_from_0": 15, "repeat_in_the_plane_A": [[4.05, 0.0, 0.0], [0.0, 4.9602, 0.0]], "lower_crystal": {"fills_the_heights_below_A": 2.974, "vectors_A": [[4.05, 0.0, 0.0], [0.0, 4.9602, 0.0], [-2.025, 1.6534, 1.1691]], "atoms_A": [["Ni", 3.037, 0.021, 4.728], ["Al", 3.037, 0.848, 7.066]]}, "atoms_between_A": [["Al", 1.012, 0.844, 3.561], ["Ni", 1.012, 3.324, 3.558], ["Al", 3.037, 2.498, 4.731], ["Ni", 3.037, 0.015, 4.725], ["Al", 1.012, 4.145, 5.897], ["Ni", 1.012, 1.663, 5.902], ["Al", 3.037, 0.845, 7.058], ["Ni", 3.037, 3.32, 7.075], ["Ni", 1.012, 0.031, 8.233], ["Al", 1.012, 2.518, 8.249], ["Al", 3.037, 4.13, 9.386], ["Ni", 3.037, 1.65, 9.397], ["Al", 1.012, 0.898, 10.519], ["Ni", 1.012, 3.407, 10.709], ["Al", 3.037, 2.406, 11.694], ["Mg", 3.037, 4.901, 12.095], ["Ni", 1.012, 1.202, 13.117], ["Al", 1.012, 3.607, 13.317], ["Al", 3.037, 1.942, 14.422], ["Ni", 3.037, 4.43, 14.556], ["Al", 1.012, 0.325, 15.582], ["Ni", 1.012, 2.785, 15.592], ["Ni", 3.037, 1.112, 16.765], ["Al", 3.037, 3.587, 16.804], ["Ni", 1.012, 4.419, 17.942], ["Al", 1.012, 1.937, 17.945], ["Ni", 3.037, 2.751, 19.108], ["Al", 3.037, 0.281, 19.116], ["Al", 1.012, 3.597, 20.283], ["Ni", 1.012, 1.118, 20.289], ["Al", 3.037, 1.949, 21.453], ["Ni", 3.037, 4.431, 21.46], ["Al", 1.012, 0.294, 22.624], ["Ni", 1.012, 2.775, 22.626]], "upper_crystal": {"fills_the_heights_above_A": 23.211, "vectors_A": [[-4.05, 0.0, 0.0], [0.0, -4.9602, 0.0], [2.025, -1.6534, 1.1691]], "atoms_A": [["Ni", 1.012, 4.43, 17.95], ["Al", 1.012, 3.603, 20.288]]}}, "run_times": ["r²SCAN relaxation between two leads, in our DFT code (58 atoms): 12 s on one H200.", "r²SCAN relaxation of a bicrystal and its third vector, in our DFT code, 2 runs (88 to 176 atoms): 46 to 269 s each on 32 vCPUs (AMD EPYC, Intel Xeon).", "r²SCAN relaxation of a bicrystal and its third vector, in our DFT code, 2 runs (88 to 176 atoms): 11 s each on one H200.", "r²SCAN relaxation between two leads, in our DFT code, 3 runs (58 to 232 atoms): 29 to 355 s each on 32 vCPUs (AMD EPYC, Intel Xeon).", "r²SCAN transmission in our DFT code, 3 runs (86 to 344 atoms): 40 to 491 s each on one H100.", "PBEsol transmission in our DFT code, 2 runs (86 to 344 atoms): 58 to 354 s each on one H100.", "LAK transmission in our DFT code, 2 runs (86 to 344 atoms): 79 to 566 s each on one H100.", "PBEsol transmission in our DFT code, 2 runs (86 to 172 atoms): 1,078 to 2,625 s each on 32 vCPUs (AMD EPYC, Intel Xeon).", "LAK transmission in our DFT code, 2 runs (86 to 172 atoms): 248 to 4,751 s each on 32 vCPUs (AMD EPYC, Intel Xeon).", "r²SCAN transmission in our DFT code (172 atoms): 3,681 s on 32 vCPUs (Intel Xeon).", "r²SCAN relaxation of a bicrystal and its third vector, in our DFT code, 2 runs (44 atoms): 21 to 76 s each on 16 vCPUs (AMD EPYC, Intel Xeon)."]}